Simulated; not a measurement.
{"formula": "ZnCo2S4", "space_group": "Fd-3m", "property": "dielectric response", "method": {"name": "r²SCAN perturbation theory, at 0 K", "program": "dft", "known_error": "In our tests against measurements, in r²SCAN, electronic permittivities over 5, in transition metals' compounds, were typically 16% too high (12 crystals), and static ones under 20 in those compounds were 13% off (10, mostly measured at room temperature)."}, "notes": ["In our tests on crystals that have gaps under 1.5 eV and no Pb or Bi, the electronic permittivity was up to 40% off.", "The indices and the reflectance, at normal incidence, hold well below the gap and above the vibrations, and the polarisability is by Clausius and Mossotti's relation.", "Tensors have x along a and y in the plane of a and b, and a Born tensor is that of the atom at its site's listed position, with a row for each direction of the field.", "The listed frequencies are harmonic, at Γ and transverse, with each degenerate set given once. Stability away from Γ wasn't calculated."], "caution": "Some of these results are doubtful; see the notes after them.", "structure": {"origin_choice": 2, "cell": {"a": 9.582}, "sites": [["Zn", "8a", 0.125, 0.125, 0.125], ["Co", "16d", 0.5, 0.5, 0.5], ["S", "32e", 0.2647, 0.2647, 0.2647]], "relaxed_in": "r²SCAN", "starting_structure": "a calculated one from the Materials Project"}, "values": {"static_permittivity": 12.8, "electronic_permittivity": 12.0, "ionic_permittivity": 0.82, "refractive_index": 3.47, "principal_refractive_indices": [3.466, 3.466, 3.466], "birefringence": 0.0, "reflectance_below_the_gap": 0.305, "electronic_polarisability_Å3_per_formula_unit": 20.6, "static_permittivity_tensor": [[12.8, 0, 0], [0, 12.8, 0], [0, 0, 12.8]], "electronic_permittivity_tensor": [[12.0, 0, 0], [0, 12.0, 0], [0, 0, 12.0]], "born_charges_e": [{"site": "Zn", "mean": 1.66}, {"site": "Co", "mean": 0.33, "tensor": [[0.33, 0.47, 0.47], [0.47, 0.33, 0.47], [0.47, 0.47, 0.33]]}, {"site": "S", "mean": -0.58, "tensor": [[-0.58, 0.05, 0.05], [0.05, -0.58, 0.05], [0.05, 0.05, -0.58]]}], "infrared_active_frequencies_cm-1": [149, 267, 379, 391], "permittivity_that_each_adds": [0.52, 0.12, 0.05, 0.12], "other_optical_frequencies_cm-1": [132, 167, 266, 271, 288, 326, 328, 343, 350, 376, 390, 419], "highest_polar_longitudinal_frequency_cm-1": 393}, "ground_state": {"method": "r²SCAN", "program": "dft", "energy_above_hull_meV_per_atom": 5, "magnetic_order": "none"}, "notes_on_the_results": {"notes": ["The k-mesh may be coarse for the vibrations. It wasn't refined further, since a small error in their forces would change the static permittivity by under 4%.", "The least direct gap is only 1.21 eV in r²SCAN, whose gaps are usually too narrow, so the electronic permittivity and the figures that grow with it may be too large. In our tests r²SCAN's ε∞ was 7% above measurement in GaAs, but 29% in Cu₂O, whose band edge has d states.", "Of the 0.82 that the ions add to the mean permittivity, 0.52 comes from the vibration at 149 cm⁻¹ (kinetic energy 63% Zn, 21% Co and 16% S), 0.12 from that at 267 cm⁻¹ (68% Co, 19% S and 13% Zn) and 0.12 from that at 391 cm⁻¹ (60% S and 37% Co). The polar vibrations' mean frequency, weighted by what each adds and taken over inverse squares, is 176 cm⁻¹.", "The lowest optical vibration's kinetic energy is 87% Zn and 13% S, and the highest one's 100% S.", "The structure's symmetry forbids piezoelectricity.", "The remaining notes are on the crystal's structure and ground state.", "At its size, the gap in r²SCAN is typically 20 to 40% too narrow, by our tests, and can be under half the real one."]}, "run_times": {"this_property": ["r²SCAN DFPT Γ-point phonons, permittivity and Born charges with their ground state (14 atoms, 5×5×5 k-mesh, further k-points of its own for the field's response): 58 s on 16 vCPUs (Intel Xeon)."]}}